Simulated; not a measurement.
{"formula": "AgAu3", "space_group": "Cmmm", "property": "plasma frequency and Fermi velocity", "method": {"name": "r²SCAN", "program": "The DFT code and BoltzTraP2 26.3.1", "known_error": "In our tests on 28 metals, its plasma frequencies missed the measured ones by 13% in the median and were mostly too high, most of all in the magnets Fe and FeSn, at 1.7 and 2.6 times the measured."}, "notes": ["BoltzTraP2 interpolated the bands from 469 irreducible k-points. The sums over the Fermi surface are at 300 K, without spin–orbit coupling. The plasma frequency is Drude's, unscreened. All electrons are taken to have one mean free path λ, which isn't calculated. Correlations that make electrons heavier are left out."], "structure": {"cell": {"a": 5.817, "b": 8.263, "c": 2.903}, "sites": [["Ag", "2a", 0, 0, 0], ["Au", "2b", 0.5, 0, 0], ["Au", "4f", 0.25, 0.25, 0.5]], "relaxed_in": "r²SCAN", "starting_structure": "a calculated one from the Alexandria database"}, "values": {"plasma_frequency_eV": 8.76, "rms_fermi_velocity_1e5_m_per_s": 14.0, "resistivity_times_mean_free_path_1e-16_ohm_m2": 9.18, "lowest_plasma_frequency_eV": 8.33, "highest_plasma_frequency_eV": 9.32, "resistivity_times_mean_free_path_along_best_axis_1e-16_ohm_m2": 8.16, "resistivity_times_mean_free_path_along_worst_axis_1e-16_ohm_m2": 9.83}, "ground_state": {"method": "r²SCAN", "program": "dft", "energy_above_hull_meV_per_atom": 13, "magnetic_order": "none"}, "notes_on_the_results": {"notes": ["The plasma frequency is 9.32 eV along c, 8.59 along b and 8.33 along a, with a root mean square of 8.76. On their own k-mesh, these sums have 0.26 states per eV and atom at the Fermi level.", "The resistivity times λ is 8.16 × 10⁻¹⁶ Ω m² along c, 9.75 along b and 9.83 along a, with a harmonic mean of 9.18.", "The remaining notes are on the crystal's structure and ground state.", "The crystal lies 13 meV per atom above another structure of this formula, one from the Materials Project in space group Pm-3m."]}, "run_times": {"this_property": ["r²SCAN single point with band energies, 3 runs (4 atoms, 600 k-points): from 16 s (bands at 185 k-points) to 26 s (bands at 320 k-points) on 4 vCPUs (Intel Xeon), summing to 67 s.", "BoltzTraP2, band interpolation and Boltzmann transport, 2 runs (4 atoms, 4 bands): 8 s (469 irreducible k-points) and 10 s (185 irreducible k-points) on 4 vCPUs (Intel Xeon).", "Together these used 5.7 vCPU-minutes."]}}